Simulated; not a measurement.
{"formula": "SrAg2Zn2", "space_group": "I4/mmm", "property": "electric field gradients and quadrupole couplings", "method": {"name": "r²SCAN", "program": "dft", "known_error": "In our tests on 74 crystals, 83 quadrupole couplings of various elements lay typically 10% from the measured ones, and within 25% four times in five, though small ones can be far off."}, "notes": ["The gradients are for atoms at rest. Vzz is the tensor's principal value of largest size. A coupling is the size of eQVzz/h, for the isotope's tabulated quadrupole moment Q (Stone, IAEA, INDC(NDS)-0833, 2021)."], "caution": "Some of these results are doubtful; see the notes after them.", "values": {"sites": {"Sr": {"Vzz_1e21_V_per_m2": 2.37, "asymmetry": 0.0, "isotope": "87Sr", "quadrupole_coupling_size_MHz": 17.5, "highest_NQR_line_MHz": 2.91}, "Ag": {"Vzz_1e21_V_per_m2": -3.39, "asymmetry": 0.0}, "Zn": {"Vzz_1e21_V_per_m2": 1.24, "asymmetry": 0.0, "Vzz_axis": "along c", "isotope": "67Zn", "quadrupole_coupling_size_MHz": 3.67, "highest_NQR_line_MHz": 1.1}}}, "structure": {"cell": {"a": 4.511, "c": 10.797}, "sites": [["Sr", "2a", 0, 0, 0], ["Ag", "4e", 0, 0, 0.3731], ["Zn", "4d", 0, 0.5, 0.25]], "relaxed_in": "r²SCAN", "starting_structure": "a calculated one from the Alexandria database"}, "ground_state": {"method": "r²SCAN", "program": "dft", "energy_above_hull_meV_per_atom": 63, "magnetic_order": "none"}, "notes_on_the_results": {"notes": ["At Zn, a coarser mesh of k-points changes the gradient by 10%.", "At Sr and Ag, a coarser mesh of k-points may change the gradient by up to a quarter, or by 0.04 × 10²¹ V/m² where it is small.", "The remaining notes are on the crystal's structure and ground state.", "Another structure of this formula, one from Alexandria in space group P4/nmm, lies 21 meV per atom below the crystal."]}, "run_times": {"this_property": ["r²SCAN single point with electric field gradients, 2 runs (5 atoms): 12 s (1,600 k-points) and 24 s (3,888 k-points) on 4 vCPUs (AMD EPYC)."]}}